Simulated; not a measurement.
{"formula": "Cs2KTlSb2", "space_group": "Ibam", "property": "relaxed structure and formation energy", "method": {"name": "r²SCAN+rVV10", "program": "dft"}, "notes": ["A learned potential took the relaxation's first steps, and DFT finished it. No distortion of lower symmetry was looked for, except any that an order of spins or orbitals brings, so the crystal may be unstable against one.", "The values with spin–orbit coupling rest on a further run, with no atom moved. All the others leave it out.", "The hull is built from a list of measured and predicted phases of these elements, in the same method. Most of those were relaxed by a learned potential and then loosely by DFT, which in a few left the potential's cell as it was.", "Without spin–orbit coupling, which lowers free atoms of Tl, Pb, Bi and Po, the cohesive energy is too high.", "The formation energy is relative to bcc Cs, bcc K, hcp Tl and rhombohedral Sb.", "Our list of phases has no other structure of this formula, so none was compared.", "Without spin–orbit coupling, a narrow gap in r²SCAN+rVV10 of a compound of Sb, Te, Hg or Tl can be too wide as well as too narrow.", "With spin–orbit coupling a gap in r²SCAN+rVV10 is usually too narrow, so it needn't be nearer the real one than the gap without."], "structure": {"cell": {"a": 7.949, "b": 16.802, "c": 7.684}, "sites": [["Cs", "8j", 0.2512, 0.3313, 0], ["K", "4a", 0, 0, 0.25], ["Tl", "4b", 0.5, 0, 0.25], ["Sb", "8j", 0.2018, 0.5981, 0]], "relaxed_in": "r²SCAN+rVV10", "before_relaxation": {"source": "a calculated one from the Alexandria database", "space_group": "Ibam", "cell": {"a": 8.163, "b": 17.137, "c": 7.823}, "sites": [["Cs", "8j", 0.2366, 0.3291, 0], ["K", "4a", 0, 0, 0.25], ["Tl", "4b", 0.5, 0, 0.25], ["Sb", "8j", 0.2022, 0.5966, 0]]}}, "values": {"formation_energy_eV_per_atom": -0.528, "energy_above_hull_meV_per_atom": 3, "cohesive_energy_eV_per_atom": 2.26, "band_gap_eV": 0.76, "gap_is_direct": false, "least_direct_gap_eV": 0.86, "density_g_per_cm3": 4.87, "volume_Å3_per_atom": 42.76, "magnetic_order": "none", "formation_energy_with_spin_orbit_eV_per_atom": -0.534, "band_gap_with_spin_orbit_eV": 0.64, "least_direct_gap_with_spin_orbit_eV": 0.81, "dimensions_of_bonding": 3, "is_polar": false, "nearest_neighbours_Å": {"Tl–Sb": 3.0, "K–Sb": 3.47, "Cs–Sb": 3.79}, "neighbours": {"Cs": "6 Sb at 3.79 to 4.51 Å, 2 K at 3.95 Å, 2 Tl at 3.96 Å and 4 Cs (2 at 4.71 and 2 at 4.82 Å)", "K": "4 Sb at 3.47 Å, 2 K at 3.84 Å, 4 Cs at 3.95 Å and 2 Tl at 3.97 Å", "Tl": "4 Sb at 3.00 Å, 2 Tl at 3.84 Å, 4 Cs at 3.96 Å and 2 K at 3.97 Å", "Sb": "2 Tl at 3.00 Å (80° apart), 2 K at 3.47 Å and 6 Cs at 3.79 to 4.51 Å"}, "lowest_mixture_of_other_formulas": [{"formula": "Cs3Tl3Sb2", "space_group": "Cmcm", "share_of_atoms": 0.296, "formation_energy_eV_per_atom": -0.409, "structure_is_from": "OQMD"}, {"formula": "CsSb", "space_group": "P2_12_12_1", "share_of_atoms": 0.286, "formation_energy_eV_per_atom": -0.621, "structure_is_from": "the Materials Project"}, {"formula": "K6Tl2Sb3", "space_group": "C2/c", "share_of_atoms": 0.233, "formation_energy_eV_per_atom": -0.517, "structure_is_from": "the Materials Project"}, {"formula": "Cs6K3TlSb4", "space_group": "P6_3/mmc", "share_of_atoms": 0.185, "formation_energy_eV_per_atom": -0.602, "structure_is_by_analogy": true}], "energy_above_that_mixture_meV_per_atom": 3}, "notes_on_the_results": {"notes": ["The relaxed crystal is itself among the listed phases, one from Alexandria.", "No moments survive from a start with parallel spins.", "The band gap is indirect, from the zone-boundary point k = (0, 1, 0) to a point near k = (0.37, 0.39, 0.38). The least direct gap lies at a point near k = (0, 1, 0.24). Here k is in the reciprocal axes of the conventional cell."], "on_the_method": {"known_error": "On compounds with a large volume per atom in our tests, it missed measured formation enthalpies by 0.06 eV per atom and volumes by 1.7% on average. Its competing phases and elements may have used any of our builds. Put on one zero, their energies agreed within 0.13 meV per atom in nine of ten, but about one magnetic run in fifty ended in another state."}}, "run_times": {"relaxation_and_ground_state": ["The learned potential PET-MAD, first guess at the structure, which DFT may not use (12 atoms): 17 s on 4 vCPUs (Intel Xeon).", "r²SCAN+rVV10 single point, 2 runs (12 atoms): 11 s (32 k-points) and 17 s (16 k-points, spin-polarised) on 4 vCPUs (Intel Xeon).", "r²SCAN+rVV10 relaxation, 2 runs (12 atoms): 8 s (32 k-points, 7 steps) and 10 s (75 k-points, 2 steps) on 16 vCPUs.", "r²SCAN+rVV10 single point with band energies, 4 runs (12 atoms, 48 k-points): from 4 s (bands at 15 k-points) to 8 s (bands at 33 k-points) on 16 vCPUs, summing to 26 s.", "r²SCAN+rVV10+SOC single point with band energies, 2 runs (12 atoms, 32 k-points): 12 s (with a search for the band edges over many further k-points) and 21 s (bands at 12 k-points) on 16 vCPUs.", "Together these used 24 vCPU-minutes."]}}